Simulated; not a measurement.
{"formula": "GaAl2N3", "space_group": "Cm", "property": "point defect", "of": {"defect": "Si on Ga's site", "site": ["Ga", "2a", 0, 0, 0]}, "method": {"name": "HSE06 supercell at one k-point, with the atoms held where r²SCAN left them after a search in PBEsol, and corrected for its size", "program": "VASP 6.6.1, with our DFT code for the band gap and the permittivities, and pydefect 0.10.1 for the correction", "known_error": "Twenty donors' levels were 0.13 eV from measured ones on average, but the eight deeper than 0.1 eV were 0.3 off and the worst 1.2."}, "notes": ["Only the nearest neighbours are listed, so longer bonds may be left out.", "The remaining notes are on the crystal's structure and ground state.", "The gap in r²SCAN is typically 20 to 30% too narrow, by our tests."], "caution": "Some of these results are doubtful; see the notes after them.", "values": {"host_band_gap_eV": 4.68, "stable_charges": [1, 0], "transition_levels": [{"charges": "+1/0", "above_valence_band_eV": 4.63, "below_conduction_band_eV": 0.05, "kind": "shallow donor"}]}, "structure": {"cell": {"a": 11.475, "b": 3.131, "c": 7.414, "beta": 104.81}, "sites": [["Ga", "2a", 0, 0, 0], ["Ga", "2a", 0.3325, 0, 0.6641], ["Al", "2a", 0.0556, 0, 0.6086], ["Al", "2a", 0.3866, 0, 0.2773], ["Al", "2a", 0.6655, 0, 0.3325], ["Al", "2a", 0.7208, 0, 0.945], ["N", "2a", 0.1281, 0, 0.8691], ["N", "2a", 0.1785, 0, 0.4785], ["N", "2a", 0.4621, 0, 0.5367], ["N", "2a", 0.5144, 0, 0.1574], ["N", "2a", 0.7913, 0, 0.2067], ["N", "2a", 0.8451, 0, 0.8202]], "relaxed_in": "r²SCAN", "starting_structure": "a calculated one from the Materials Project"}, "ground_state": {"method": "r²SCAN", "program": "our DFT code", "energy_above_hull_meV_per_atom": 6, "magnetic_order": "none"}, "notes_on_the_results": {"notes": ["Charges from +1 to −1 were calculated, in a supercell of 96 atoms whose images lie 9.7 Å apart. There, at one mean-value k-point, away from Γ, VASP relaxed ten defect structures with PBEsol, and then, with r²SCAN, the best at each charge that the defect held. A relaxation stops, often at its first step in the second functional, once it is predicted to gain under 4 meV more in the first or 8 meV in the second, and that gain is counted. One that runs out of steps may have up to 50 meV left. The size correction (after Kumagai and Oba) uses a static permittivity of 8.3 to 9.5 by axis. Of two sites it is on the one that is lowest at a charge of +1, by 0.03 eV in PBEsol. Its other charges were started only there, and on another site its levels may differ.", "VASP then ran HSE06 on two of the defect's structures and on the perfect cell, with the atoms held. Those are the states that were stable in r²SCAN or might become so, and the hybrid hasn't tested any other charge. The valence-band top is the perfect cell's highest level, moved by r²SCAN's step from its k-point to the true top, and the gap of 4.7 eV is HSE06's by our DFT code.", "As the Fermi level rises through the gap, the defect's charge goes from +1 to 0. (+1/0) is shallow: no deeper state of its electron was found, and a hydrogen-like model with a calculated band mass of 0.28 free-electron masses binds it by roughly 0.05 eV. No negative state was found to be stable in the gap.", "Counting from the valence-band top, the study from r²SCAN's energies, in the same gap, has (+1/0) shallow, about 0.05 eV from the conduction-band bottom by a hydrogen-like model.", "At a charge of +1, it has 4 N at 1.78 Å, where Ga had 4 N at 1.93 to 1.96 Å.", "In HSE06 some of the charge is in a band at a charge of 0, so that state is left out.", "These further numbers aren't settled. A state at a charge of 0 isn't counted, since some of the charge is in a band. If it is counted, then by HSE06's own states, at +1 and 0, (+1/0) lies 0.52 eV inside the conduction band. The energy of so spread an electron depends on the cell. At its one k-point, the perfect crystal's lowest empty level lies 0.89 eV above the conduction-band bottom, and the electron gains up to 0.13 eV by exchange with itself.", "A shallow level's depth isn't the hybrid's own, since the model takes its mass and permittivity from the study in r²SCAN. HSE06 often makes so wide a gap too narrow, by a few tenths of an eV or, in the widest, by over 2 eV, so levels may lie further from one edge or both than is given, and one just inside the true gap may be missed."]}, "run_times": {"this_property": ["Our DFT code, r²SCAN single point (12 atoms, 81 k-points): 15 s on 4 vCPUs (AMD EPYC 7R13).", "Our DFT code, HSE06 single point (12 atoms, 48 k-points): 28 s on 16 vCPUs (AMD EPYC).", "Our DFT code, r²SCAN single point with band energies (12 atoms, 162 k-points, bands at 4 k-points): 13 s on 4 vCPUs (AMD EPYC).", "Our DFT code, r²SCAN DFPT Γ-point phonons, permittivity and Born charges with their ground state (12 atoms, 81 k-points, further k-points of its own for the field's response): 54 s on 4 vCPUs (Intel Xeon 6975P-C).", "pydefect, finite-size charge corrections, 13 runs: 2 to 5 s each on 4 vCPUs, summing to 35 s.", "Its runs, timed or not, include those on the perfect crystal, and the semilocal search for the defect's structures."]}}